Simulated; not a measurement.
{"series": "infrared bands: recombinative desorption, as the crystal changes (reaction: H* + H* → H₂(g); face: (001)-2×1; cover of the other sites: none; site: the two atoms of one dimer)", "what_changes": "the crystal", "about": "These values are gathered from the members' own records, and the series may have further members that aren't given here. A pair of members is compared in the methods that have both. The methods disagree on it if two put it in opposite orders, each by more than any stated margin, and it's otherwise too close to tell if one is within that margin. Signs are counted likewise. A percentage is null where the mean size is within the margin. Agreement between methods doesn't show that they're right.", "quantities": [{"quantity": "the harmonic wavenumber of the mean A–H stretch of AH, before the step, in cm⁻¹", "methods_and_checks": ["Plane-wave PAW DFT on slabs in VASP 6.6.1, with each method's force constants at its own minimum, for the atoms around the named group alone. In the quantity's name, M stands for an added group's central atom, A for one of the face's own atoms other than C, N, O or a chalcogen, and Hal for a halogen. A mean is over r²SCAN+rVV10's modes of that motion, by our code's assignment, whatever their phase or intensity, so neither it nor a highest mode need be where a member's band peaks. The other methods' modes are matched to those. Anharmonicity, which these values lack, lowers a stretch of H by about 4%, or more if it's hydrogen-bonded. Against 31 measured bands of groups on semiconductors, r²SCAN+rVV10's wavenumbers (with anharmonicity for stretches of H, and otherwise harmonic) are a median 0.6% off, or 12 cm⁻¹, with 12 too high. 30 are within 6%, and the worst is 7% off. Of 23 differences of 20 cm⁻¹ or more between like bands, 23 have the right sign, and their median error is 30%. That passed our marks, which were a median of 2.5%, nine in ten within 6%, four signs in five, and differences to 50%."], "members": [{"member": "Si, at the two atoms of one dimer (Si–H and Si–H)", "note": "Here it's the mean Si–H stretch of SiH on three Si.", "r²SCAN+rVV10": 2165.0, "rev-vdW-DF2": 2086.0, "PBEsol": 2097.0}, {"member": "Si₀.₂₅Ge₀.₇₅, at the two atoms of one dimer (Si–H and Si–H)", "note": "Here it's the mean Si–H stretch of SiH on two Ge and Si.", "r²SCAN+rVV10": 2163.0, "rev-vdW-DF2": 2078.0, "PBEsol": 2092.0}, {"member": "Si₀.₇₅Ge₀.₂₅, at the two atoms of one dimer (Si–H and Si–H)", "note": "Here it mixes the Si–H stretch of SiH on three Si (50%) and the Si–H stretch of SiH on Ge and two Si (50%).", "r²SCAN+rVV10": 2165.0, "rev-vdW-DF2": 2085.0, "PBEsol": 2097.0}], "agreement": {"margin": 10.0, "all methods": {"on_each_member's_sign": {"agree": 3, "disagree": 0}, "on_each_pair's_order": {"agree": 0, "disagree": 0, "too_close_to_tell": 3}}, "rev-vdW-DF2 against r²SCAN+rVV10": {"on_each_member's_sign": {"agree": 3, "disagree": 0}, "on_each_pair's_order": {"agree": 0, "disagree": 0, "too_close_to_tell": 3}, "mean_difference": -81.3, "mean_absolute_difference_as_percent_of_the_mean_size": 3.8, "mean_absolute_difference_in_changes_between_members_as_percent_of_their_mean_size": null}, "PBEsol against r²SCAN+rVV10": {"on_each_member's_sign": {"agree": 3, "disagree": 0}, "on_each_pair's_order": {"agree": 0, "disagree": 0, "too_close_to_tell": 3}, "mean_difference": -69.0, "mean_absolute_difference_as_percent_of_the_mean_size": 3.2, "mean_absolute_difference_in_changes_between_members_as_percent_of_their_mean_size": null}}}]}